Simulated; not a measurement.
{"formula": "Ru2Rh3", "space_group": "C2/m", "property": "plasma frequency and Fermi velocity", "method": {"name": "r²SCAN", "program": "The DFT code and BoltzTraP2 26.3.1", "known_error": "In our tests on 28 metals, its plasma frequencies missed the measured ones by 13% in the median and were mostly too high, most of all in the magnets Fe and FeSn, at 1.7 and 2.6 times the measured."}, "notes": ["BoltzTraP2 interpolated the bands from 14138 irreducible k-points. The sums over the Fermi surface are at 300 K, without spin–orbit coupling. The plasma frequency is Drude's, unscreened. All electrons are taken to have one mean free path λ, which isn't calculated. Correlations that make electrons heavier are left out."], "values": {"plasma_frequency_eV": 7.51, "rms_fermi_velocity_1e5_m_per_s": 5.26, "resistivity_times_mean_free_path_1e-16_ohm_m2": 5.01, "lowest_plasma_frequency_eV": 7.28, "highest_plasma_frequency_eV": 7.68, "resistivity_times_mean_free_path_along_best_axis_1e-16_ohm_m2": 4.76, "resistivity_times_mean_free_path_along_worst_axis_1e-16_ohm_m2": 5.29}, "structure": {"cell": {"a": 8.474, "b": 3.788, "c": 5.986, "beta": 134.83}, "sites": [["Ru", "4i", 0.1976, 0, 0.5939], ["Rh", "2a", 0, 0, 0], ["Rh", "4i", 0.4047, 0, 0.203]], "relaxed_in": "r²SCAN", "starting_structure": "a calculated one from the Alexandria database"}, "ground_state": {"method": "r²SCAN", "program": "dft", "energy_above_hull_meV_per_atom": 44, "magnetic_order": "none"}, "notes_on_the_results": {"notes": ["The plasma frequency is 7.68 eV at 10° from a, 7.57 along b and 7.28 at 10° from the normal to the ab plane, with a root mean square of 7.51. On their own k-mesh, these sums have 1.06 states per eV and atom at the Fermi level.", "The resistivity times λ is 4.76 × 10⁻¹⁶ Ω m² at 6° from a, 5.01 along b and 5.29 at 6° from the normal to the ab plane, with a harmonic mean of 5.01.", "The remaining notes are on the crystal's structure and ground state.", "Another structure of this formula, one from our own calculations in space group P-3m1, lies 38 meV per atom below the crystal."]}, "run_times": {"this_property": ["r²SCAN single point with band energies, 5 runs (5 atoms, 768 k-points, bands at 320 k-points): 15 to 23 s each on 4 vCPUs (AMD EPYC), summing to 97 s.", "r²SCAN single point with band energies, 16 runs (5 atoms, 768 k-points): from 8 s to 14 s (both of those: bands at 1,571 k-points) on 16 vCPUs (AMD EPYC), summing to 3.1 min.", "BoltzTraP2, band interpolation and Boltzmann transport, 3 runs (5 atoms): from 9 s (6 bands, 320 irreducible k-points) to 40 s (7 bands, 2,295 irreducible k-points) on 4 vCPUs (AMD EPYC), summing to 64 s.", "BoltzTraP2, band interpolation and Boltzmann transport, 2 runs (5 atoms, 7 bands): 2.0 min (6,298 irreducible k-points) and 11 min (14,138 irreducible k-points) on 32 vCPUs.", "Together these used 7.8 vCPU-hours."]}}